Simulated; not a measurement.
{"formula": "Mn2RuSi", "space_group": "F-43m", "property": "vacancy", "of": {"defect": "Ru vacancy", "charge": 0}, "method": {"name": "r²SCAN supercell, relaxed in a fixed cell", "program": "dft", "known_error": "In 25 pure metals the vacancy's energy was 0.3 eV from the measured one on average and up to 1.1 eV off; no alloy or metallic compound was checked, and of magnetic compounds only two oxides, whose O vacancies were 0.3 and 0.9 eV too high."}, "notes": ["It is in an antiferromagnetic supercell of 56 atoms that repeats every 9.3 Å.", "In the compound the chemical potential of Ru is at most its element's, and wherever it is lower, the vacancy costs less by as much.", "The remaining notes are on the crystal's structure and ground state.", "r²SCAN can give a metal moments that are too large, or that the real one lacks, and can choose the wrong order.", "r²SCAN's large moments on Mn made several metals' volumes over 5% too large in our tests."], "caution": "The crystal's structure or ground state is in some doubt; see the notes after the results.", "values": {"formation_energy_with_its_atom_put_in_its_element_eV": 0.71, "the_same_with_no_atom_moved_eV": 1.98, "element_as": "hcp Ru (space group P6_3/mmc)", "change_of_net_moment_muB": 4.4}, "structure": {"cell": {"a": 5.879}, "sites": [["Mn", "4a", 0, 0, 0], ["Mn", "4c", 0.25, 0.25, 0.25], ["Ru", "4b", 0.5, 0.5, 0.5], ["Si", "4d", 0.75, 0.75, 0.75]], "relaxed_in": "r²SCAN", "starting_structure": "a calculated one from the Materials Project"}, "ground_state": {"method": "r²SCAN", "program": "dft", "energy_above_hull_meV_per_atom": 58, "magnetic_order": "antiferromagnetic"}, "notes_on_the_results": {"notes": ["Relaxing moves the nearest atoms: 10 Mn by between 0.57 Å inwards and 0.10 Å outwards; 4 Si by 0.03 Å outwards on average. The distances that shorten by 0.4 Å or more, to under 3.6 Å, are 3 Mn–Mn from 4.17 to 3.29 Å and 3 Mn–Mn from 4.14 to 3.39 Å.", "A learned potential (PET-OMat) gave DFT its first guess, and found no other low minimum by pushing the atoms around this vacancy. From the undistorted crystal, DFT reached the same energy.", "The remaining notes are on the crystal's structure and ground state.", "In its magnetic order, a distortion strains the crystal by up to 0.6% and shifts atoms by up to 0.05 Å, which is averaged out in the structure that is given."]}, "run_times": {"this_property": ["The learned potential PET-OMat, relaxations of a supercell with a vacancy (55 atoms, 1 defect position): 33 s on 16 vCPUs (AMD EPYC).", "r²SCAN relaxation in a fixed cell, 3 runs (3×3×3 k-mesh, spin-polarised): from 59 s (55 atoms, 7 steps) to 1.9 min (56 atoms, 6 steps) on 16 vCPUs, summing to 3.9 min.", "r²SCAN single point, 3 runs (spin-polarised): from 24 s (55 atoms, 3×3×3 k-mesh) to 1.8 min (55 atoms, 243 k-points) on 16 vCPUs, summing to 2.7 min.", "r²SCAN single point (8 atoms, 189 k-points, spin-polarised): 14 s on 4 vCPUs (Intel Xeon).", "Together these used 1.9 vCPU-hours.", "Its runs, timed or not, include those on the perfect crystal, but not any shared ones behind its element's energy."]}}